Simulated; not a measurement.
{"formula": "ZrTi2NbN4", "space_group": "P2/m", "property": "optical response and colour of a metal", "method": {"name": "r²SCAN", "program": "dft", "known_error": "In our tests on 21 metals, its reflectance near 633 nm missed the measured one by 4 percentage points in the median, but by 19 to 28 in copper, TiN and AuAl₂, and in an earlier test by 38 in VN."}, "notes": ["The spectrum is that of independent particles, without local fields or spin–orbit coupling. The free electrons' damping isn't calculated, but taken as 0.1 eV. The transitions between bands are smeared by 0.1 eV, and their lifetimes, which would smooth peaks and dips, are left out.", "A reflectance is a flat surface's at normal incidence, and the colour is that of its mirror reflection in daylight. They and ε are means over polarisations. The film is free-standing and has that mean ε, and the sunlight is AM1.5G. The sphere is far smaller than the wavelength, and a value for a range is a mean over photon energy.", "The lowest plasmon is taken as the first energy at which ε₁ rises through zero with an ε₂ under 2, or under 5 if that zero is sharp. The strongest peak of energy loss can lie far higher. Over 8 eV ε₁ often grazes zero, so the plasmon can be many eV wide, and another zero could have counted. Its energy hasn't been tested against measurement."], "values": {"unscreened_plasma_energy_of_free_electrons_eV": 6.93, "least_unscreened_plasma_energy_over_polarisations_eV": 6.45, "polarisation_of_plasmon_and_onset": "in the direction in which the crystal conducts best", "lowest_plasmon_eV": 15.31, "interband_onset_eV": null, "reflectance_percent": {"450 nm": 52, "550 nm": 81, "633 nm": 87, "650 nm": 88}, "permittivity_at_633_nm": {"ε1": -14, "ε2": 4.1}, "interband_ε2": {"0.5 eV": 141, "0.75 eV": 40, "1 eV": 17, "1.25 eV": 9.8, "1.5 eV": 6.5, "2 eV": 3.3, "3 eV": 2.6, "5 eV": 5.7}, "plasmonic_quality_−ε1/ε2_at_633_nm": 3.4, "colour_CIELAB": {"L*": 92, "a*": -4, "b*": 24, "C*": 24}, "sunlight_absorbed_by_an_opaque_piece_percent": 19, "daylight_through_a_10_nm_film_percent": 58, "width_of_hyperbolic_range_eV": 0.0, "absorption_of_a_small_sphere_in_water_um2_per_um3": {"400 to 700 nm": 48, "700 to 1350 nm": 1.5}, "mean_interband_ε2_from_800_to_2500_nm": 31}, "structure": {"cell": {"a": 5.334, "b": 3.081, "c": 5.383, "beta": 109.41}, "sites": [["Zr", "1a", 0, 0, 0], ["Ti", "1f", 0, 0.5, 0.5], ["Ti", "1g", 0.5, 0, 0.5], ["Nb", "1e", 0.5, 0.5, 0], ["N", "2m", 0.2464, 0, 0.7328], ["N", "2n", 0.2578, 0.5, 0.2682]], "relaxed_in": "r²SCAN", "starting_structure": "a calculated one from the Alexandria database"}, "ground_state": {"method": "r²SCAN", "program": "dft", "energy_above_hull_meV_per_atom": 82, "magnetic_order": "none"}, "notes_on_the_results": {"notes": ["The free electrons' plasma energy is 6.93 eV (7.4 along b, 6.9 at 21° from c and 6.5 at 40° from a). The plasmon is given for light polarised in the direction in which the crystal conducts best. That polarisation's ε₁ first rises through zero at 3.09 eV, but with an ε₂ of 2.7 that is too damped to count as a plasmon. With such a loss a zero counts only if its width is under a fifth of its energy, and this one's width is 0.79 eV. The lowest zero that is sharp, or has little loss, is the plasmon at 15.31 eV.", "For light polarised in the direction in which the crystal conducts best, the ε₂ of the transitions between bands is already over 1 at 0.3 eV, the lowest energy that is looked at, so no onset is given. A clear window, in which it stays under 1 just above the plasmon, is looked for only where the plasmon lies under 5 eV.", "At 633 nm, depending on the polarisation, the reflectance runs from 85 to 88%, a contrast of 3 points.", "Between 0.5 and 5 eV, a small sphere of it in water absorbs with its most prominent peak at 2.67 eV, where its cross-section for each volume is 107 μm² per μm³ and ε is −3.5 + 2.2i for the polarisation that absorbs most. The sphere's plasmon needs ε₁ near −3.5 and a small ε₂."]}, "run_times": {"this_property": ["r²SCAN single point with independent-particle optics (8 atoms, 686 k-points, 85 bands, k·p interpolation between the k-points): 2.0 min on 4 vCPUs (Intel Xeon)."]}}